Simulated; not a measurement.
{"formula": "Cs2GeCl6", "space_group": "Fm-3m", "property": "Seebeck coefficient against doping and temperature", "of": {"carriers": "electrons"}, "method": {"name": "Boltzmann equation at a constant relaxation time, on r²SCAN's bands with spin–orbit coupling and without rVV10", "program": "The DFT code and BoltzTraP2 26.3.1", "known_error": "In our only tests with gaps over 1 eV in r²SCAN, on three oxides and TiCoSb, whose gaps reach 2.2 eV, it fell short of all 14 measured coefficients, typically by a third."}, "notes": ["BoltzTraP2 interpolated the bands from 32 k-points that symmetry leaves distinct, and misses further points near the edges by about 1 meV.", "Each mass is that of one parabolic band with as many electrons and the same conductivity or Seebeck coefficient.", "While one sign of carrier conducts, the coefficient depends on how the relaxation time changes with energy, and not on its length. The second set of values has scattering in proportion to the density of states, which in doped crystals missed measurements by more, nearly always falling short, and sometimes had the wrong sign.", "The highest power factor is sought among the dopings of 10¹⁷ to 10²¹ per cm³ that give the coefficient the carriers' own sign, and leave the Fermi level within 0.5 eV of the gap.", "Doping only moves the Fermi level in the static crystal's bands, which is crude at 10²¹ per cm³. Phonon drag and polarons are left out, and whether the crystal can be so doped or so heated isn't calculated.", "The remaining notes are on the crystal's structure and ground state.", "The gap of a halide in r²SCAN+rVV10 is typically 25 to 35% too narrow, by our tests."], "structure": {"cell": {"a": 10.147}, "sites": [["Cs", "8c", 0.25, 0.25, 0.25], ["Ge", "4a", 0, 0, 0], ["Cl", "24e", 0.2281, 0, 0]], "relaxed_in": "r²SCAN+rVV10", "starting_structure": "a measured one from the Crystallography Open Database"}, "values": {"net_doping_per_cm3": [1e+18, 1e+19, 1e+20, 1e+21], "seebeck_coefficient_microvolt_per_K": {"300 K": [-432, -239, -85, -20], "600 K": [-524, -328, -148, -38], "900 K": [-579, -382, -194, -54]}, "seebeck_coefficient_with_scattering_by_density_of_states_microvolt_per_K": {"300 K": [-379, -191, -51, 4], "600 K": [-468, -273, -99, 6], "900 K": [-519, -322, -137, 2]}, "conductivity_over_relaxation_time_1e18_per_ohm_m_s": {"300 K": [0.043, 0.43, 4.0, 25], "600 K": [0.04, 0.4, 3.8, 24], "900 K": [0.037, 0.36, 3.5, 23]}, "fermi_level_above_the_conduction_band_bottom_eV": {"300 K": [-0.06, 0.0, 0.11, 0.45], "600 K": [-0.19, -0.06, 0.09, 0.44], "900 K": [-0.33, -0.15, 0.06, 0.42]}, "conductivity_mass_in_electron_masses": {"300 K": [0.65, 0.66, 0.71, 1.1], "600 K": [0.7, 0.71, 0.75, 1.2], "900 K": [0.77, 0.77, 0.82, 1.2]}, "seebeck_mass_in_electron_masses": {"300 K": [0.62, 0.62, 0.64, 0.66], "600 K": [0.63, 0.64, 0.65, 0.64], "900 K": [0.65, 0.65, 0.66, 0.61]}, "highest_power_factor_over_relaxation_time_1e10_W_per_m_K2_s": {"300 K": 3.1, "600 K": 8.3, "900 K": 14}, "doping_at_that_power_factor_per_cm3": {"300 K": 4e+19, "600 K": 1e+20, "900 K": 2e+20}, "seebeck_coefficient_at_that_power_factor_microvolt_per_K": {"300 K": -135, "600 K": -141, "900 K": -150}, "gap_of_these_bands_eV": 2.53}, "ground_state": {"method": "r²SCAN+rVV10", "program": "dft", "energy_above_hull_meV_per_atom": 0, "magnetic_order": "none"}, "notes_on_the_results": {"notes": ["The bands have a gap of 2.53 eV, against a gap of 2.55 eV without spin–orbit coupling.", "Within 0.3 eV of their bottom, the conduction bands have minima at Γ (one valley)."]}, "run_times": {"this_property": ["r²SCAN single point, 2 runs (9 atoms): 6 s (4×4×4 k-mesh) and 7 s (6×6×6 k-mesh) on 4 vCPUs (AMD EPYC).", "r²SCAN single point with band energies, 2 runs (9 atoms, 4×4×4 k-mesh): 6 s (bands at 20 k-points) and 6 s (bands at 2 k-points) on 4 vCPUs (AMD EPYC).", "r²SCAN+SOC single point with band energies, 2 runs (9 atoms, 4×4×4 k-mesh): 7 s (bands at 16 k-points) and 12 s (bands at 44 k-points) on 16 vCPUs (AMD EPYC).", "BoltzTraP2, band interpolation and Boltzmann transport (9 atoms, 12 bands, 32 irreducible k-points): 6 s on 4 vCPUs (AMD EPYC).", "BoltzTraP2, band interpolation and search for valleys (9 atoms, 12 bands, 32 irreducible k-points): 2 s on 4 vCPUs (AMD EPYC).", "Together these used 7.3 vCPU-minutes."]}}